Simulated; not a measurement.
{"property": "capture of carriers at a defect's level", "host": "diamond", "formula": "C", "space_group": "Fd-3m", "defect": "As on a site of C next to N on a site of C", "symbol": "As_C–N_C", "level": "(+1/0)", "series": ["Capture at the levels of As_C–N_C in diamond", "Capture at the (+1/0) level of As_C in diamond, alone and with a neighbouring defect", "Capture at the (+1/0) level of N_C in diamond, alone and with a neighbouring defect"], "method": "Every value is calculated by DFT, and not measured, in our plane-wave PAW DFT code. Each is under its method's name: the screened hybrid HSE06; DD-r²SCAN, which is r²SCAN with a share of 1/ε∞ = 0.173 of unscreened exact exchange; the middle-range hybrid HISS; or plain r²SCAN, whose gap is too narrow. The cell has 216 sites, on r²SCAN's lattice, with a shifted 2×2×2 k-mesh and smooth cutoffs centred on 480 eV (HSE06 and HISS) and 510 eV (DD-r²SCAN and r²SCAN). Each charge's start came from a search of many sites, shapes and spins in r²SCAN and HSE06, on an earlier build. HSE06 relaxed those starts. To find two states that a downhill path joins, one charge's structure is then given the other charge and relaxed. Each method relaxed both states at those spins, and followed each along the line through the minima, with closed shells kept unpolarised. Lower electronic states were searched for at both minima's structures, and not at the other points. The points take a looser SCF tolerance than the default, which moved a test's energy by under 0.2 meV. Where the carrier leaves its orbital on the defect, the difference of the two curves is extended as a straight line. Levels have Kumagai and Oba's correction (Phys. Rev. B 89, 195205), and count from that method's own band edges. Cross-sections follow Alkauskas, Yan and Van de Walle (Phys. Rev. B 90, 075202), on each method's anharmonic curves. All take HSE06's electron–phonon coupling with the bands within 26 meV of the edge, uncorrected for the cell's charge, and a point charge's Sommerfeld factor at HSE06's harmonic mean mass. That analysis is by our own code. There is no spin–orbit coupling, dispersion term, vibrational entropy or narrowing of the gap by vibrations.", "lab_check": {"result": "This kind missed most of the marks that were set before it was compared with measurements. Only its levels passed. The figures are HSE06's, mostly for Si, Ge and GaN, and no gate oxide or silicon nitride was checked.", "levels": "Passed in HSE06 and DD-r²SCAN, and missed in the other two. 55 of 57 were found, and missed by 0.13 eV on average (10% of the gap), and by up to 0.67. DD-r²SCAN's missed by 0.13, HISS's by 0.18 and r²SCAN's by 0.28. Differences within a host missed by 0.14 eV, which is 90% of their mean size, though those over 0.2 eV had the right sign in 93% of pairs. The only three in oxides (Ga₂O₃ and ZnO) were all about 0.4 eV too shallow (34 to 71% of their depth). HSE06's gaps of GaN and AlN are 8% too narrow, and the other hybrids' 5 to 16% too wide. Oxides' gaps may be further off.", "relaxation_energies": "Missed. 20 were too large by 0.17 eV on average (53% of the measured mean), as an offset and not a factor, and the other hybrids' were larger still. In GaN about 0.07 eV of that comes from how the measured ones are defined. Changes within a host were good to 28%, and those over 0.1 eV had the right sign in 96% of pairs. Ten phonon energies were 37% too low, largely as they leave out the ions beyond the cell.", "light": "Missed. All 16 energies were too low, by 0.45 eV on average (17%; DD-r²SCAN's missed by 12% and HISS's by 11%) and by up to 1.3 in ZnO, though changes over 0.2 eV within a host all had the right sign. Ten widths in GaN were within 11% on average, but their order was unreliable.", "cross_sections": "Missed badly. 30 of 44 got a value. The 16 that release under three times their relaxation energy were off by a median factor of 10, and by up to 10⁵. The other 14 were off by a median factor of about 6,000, and by up to 10¹⁰ or more, nearly all too low, as were all 7 at attractive centres.", "barriers": "Missed. The cross-sections' own had a value for only 11, which missed by 0.02 eV on average, or as much as their size. Of the 16 classical barriers on the curves, 8 were under 0.1 eV, and the rest were 0.12 to 2.3 eV. So a high barrier or a small cross-section here doesn't show that the real capture is slow."}, "known_error": "A random sample, of 69 levels of 25 defects, was repeated in HSE06 in a cell about twice as large, at one k-point. In gaps over 2 eV the levels moved by 0.3% of the gap on average, the relaxation energies by 1.5% of their mean and the barriers by 5% of theirs. In narrower gaps those were 1.3%, 7% and 27%, the last mostly in a few cases. Cross-sections typically moved under twofold, but at worst by over 10⁵ (in Ge). By the later, fuller set of those repeats, about one in nine distances between the minima, and one in seven Huang–Rhys factors, moved by 10% or more. Searching 26 crossings in all coordinates changed their barriers by about 20% of their mean, and lowered 5 by over 0.1 eV. In a small cell, VASP's HSE06 repeated 172 sums of the two relaxation energies to 0.3% of their mean in the wider gaps, and to 0.5% in the narrower. In one more it ended in another electronic state, and was 55% higher. A barrier that rests on an extended curve is rough. Searching 61 defects again, with three times the random moves, found a lower state at 7 of their 183 stable charges (4%).", "definitions": "Q is the mass-weighted distance along the straight line from the higher charge's minimum (x = 0) to the lower's (x = 1). A charge's relaxation energy is its energy at the other's structure above its own minimum. Its phonon energy is from the cell's curvature along Q about that minimum, and its Huang–Rhys factor counts the phonons in its relaxation. A barrier on the curves is the least classical energy at which the two states meet, with the carrier at its band's edge. Tunnelling or a crossing off the line can make a real activation energy far lower, and a repulsive centre's field adds to it. Marcus's is (released − λ)²/4λ, for the mean relaxation energy λ, where the two are within twofold. A capture is inverted if it releases more than the final charge's relaxation energy. Light's energies are vertical ones, between the level and that band's edge. They're given where they lie in the gap and both charges keep the carrier on the defect, and don't show that it glows. A width is at half height, for a Gaussian. It takes one vibration along the line for all those in the cell, and so is narrower than they would give wherever soft and stiff ones both take part. A cross-section is for direct capture by many phonons alone, into one final structure, and is the coefficient over √(3kT/m), with the density-of-states mass. It leaves out capture through excited or hydrogen-like states, other vibrations, Auger capture and light, so a real one can be far larger. The carrier is taken to be in its band, though many oxides trap holes by themselves. A host's atom between the sites, with an empty site beside it, has sometimes just swung aside by about 1 Å, with its bonds whole. A small v is a vacancy.", "notes_with_values_in_HSE06_unless_they_name_another_method": ["Some of these results are doubtful; see the notes after them."], "band_gap_eV": {"HSE06": 5.3, "DD-r²SCAN": 5.59, "HISS": 6.02, "r²SCAN": 4.36}, "level_above_valence_band_eV": {"HSE06": 2.95, "DD-r²SCAN": 3.19, "HISS": 3.47, "r²SCAN": 2.48}, "distance_between_the_minima_u½Å": {"HSE06": 2.79, "DD-r²SCAN": 2.79, "HISS": 2.78, "r²SCAN": 2.75}, "longest_move_of_an_atom_Å": {"HSE06": 0.27, "DD-r²SCAN": 0.27, "HISS": 0.26, "r²SCAN": 0.26}, "states": [{"charge": 1, "net_spin_μB": 1, "structure_in_HSE06": "One As lies on a 4-fold site of C, with 1 N at 1.70 Å and 3 C at 1.77 Å. One N lies 0.33 Å from a 4-fold site of C, with 2 C at 1.44 Å and 1 As at 1.70 Å. Those two atoms are 1.70 Å apart.", "relaxation_energy_eV": {"HSE06": 1.36, "DD-r²SCAN": 1.42, "HISS": 1.52, "r²SCAN": 1.29}, "phonon_energy_meV": {"HSE06": 42, "DD-r²SCAN": 43, "HISS": 44, "r²SCAN": 42}, "Huang_Rhys_factor": {"HSE06": 32.0, "DD-r²SCAN": 33.0, "HISS": 34.0, "r²SCAN": 31.0}}, {"charge": 0, "net_spin_μB": 0, "structure_in_HSE06": "One As lies 0.31 Å from a 4-fold site of C, with 1 N at 1.69 Å and 4 C at 1.79 to 2.26 Å. One N lies 0.59 Å from a 4-fold site of C, with 2 C at 1.38 Å and 1 As at 1.69 Å. Those two atoms are 1.69 Å apart.", "relaxation_energy_eV": {"HSE06": 0.84, "DD-r²SCAN": 0.84, "HISS": 0.86, "r²SCAN": 0.76}, "phonon_energy_meV": {"HSE06": 38, "DD-r²SCAN": 39, "HISS": 39, "r²SCAN": 38}, "Huang_Rhys_factor": {"HSE06": 22.0, "DD-r²SCAN": 22.0, "HISS": 22.0, "r²SCAN": 20.0}}], "electron_capture": {"reaction": "As_C–N_C(+1) + e⁻ → As_C–N_C(0)", "centre": "attractive", "energy_released_eV": {"HSE06": 2.35, "DD-r²SCAN": 2.4, "HISS": 2.55, "r²SCAN": 1.88}, "barrier_on_the_curves_eV": {"HSE06": "not found, as the level stops moving", "DD-r²SCAN": "not found, as the level stops moving", "HISS": "not found, as the level stops moving", "r²SCAN": "not found, as the level stops moving"}, "Marcus's_barrier_eV": {"HSE06": 0.36, "DD-r²SCAN": 0.36, "HISS": 0.38, "r²SCAN": 0.18}, "emitted_light_eV": {"HSE06": 1.51, "DD-r²SCAN": 1.56, "HISS": 1.69, "r²SCAN": 1.12}, "its_width_at_0_K_eV": {"HSE06": 0.26, "DD-r²SCAN": 0.25, "HISS": 0.27, "r²SCAN": 0.22}, "absorbed_light_that_frees_the_carrier_eV": {"HSE06": 3.71, "DD-r²SCAN": 3.82, "HISS": 4.07, "r²SCAN": 3.17}, "no_cross_section": "The curves give none."}, "hole_capture": {"reaction": "As_C–N_C(0) + h⁺ → As_C–N_C(+1)", "centre": "neutral", "energy_released_eV": {"HSE06": 2.95, "DD-r²SCAN": 3.19, "HISS": 3.47, "r²SCAN": 2.48}, "barrier_rests_on_an_extended_curve_in": "HSE06, DD-r²SCAN, HISS and r²SCAN", "barrier_on_the_curves_eV": {"HSE06": "0.7 to 1.9, by where the extension begins", "DD-r²SCAN": "0.9 to 1.3, by where the extension begins", "r²SCAN": "0.4 to 0.7, by where the extension begins"}, "Marcus's_barrier_eV": {"HSE06": 0.78, "DD-r²SCAN": 0.94, "HISS": 1.09, "r²SCAN": 0.52}, "emitted_light_eV": {"HSE06": 1.59, "DD-r²SCAN": 1.77, "HISS": 1.95, "r²SCAN": 1.19}, "its_width_at_0_K_eV": {"HSE06": 0.5, "DD-r²SCAN": 0.52, "HISS": 0.56, "r²SCAN": 0.48}, "absorbed_light_that_frees_the_carrier_eV": {"HSE06": 3.78, "DD-r²SCAN": 4.03, "HISS": 4.33, "r²SCAN": 3.24}, "direct_multiphonon_cross_section_at_300_K_cm²": {"HISS": 3e-23}, "in_HSE06": {"coupling_eV_per_u½Å": 0.035, "coupling_taken_at": "As_C–N_C(+1)", "Sommerfeld_factor_at_300_K": 1.0}}, "agreement_between_methods": {"the_level_lies": {"in the gap's upper half": "HSE06, DD-r²SCAN, HISS and r²SCAN"}, "the_electron's_capture_is": {"inverted": "HSE06, DD-r²SCAN, HISS and r²SCAN"}, "the_hole's_capture_is": {"inverted": "HSE06, DD-r²SCAN, HISS and r²SCAN"}, "range_of_λ_among_the_hybrids_as_percent_of_its_mean": 8}, "atoms_in_HSE06": {"orbital_that_takes_the_carrier": "By Löwdin's projections at x = 0.5 and one k-point, which can make like atoms differ, it has 48% on C6 (mostly p) and 19% on N1 (mostly p), and 5% on the half of the atoms that is furthest from the defect.", "bonds_and_near_distances_that_change_most_Å_from_+1_to_0": ["C6–As1 2.707 → 2.256", "N1–C6 2.05 → 2.20", "C5–As1 1.775 → 1.899", "C8–C6 1.495 → 1.581", "C2–N1 1.439 → 1.378", "C1–N1 1.439 → 1.378", "C7–C1 1.579 → 1.615"], "columns": "atom | place at x = 0, in Å from the defect's middle | move to x = 1, in Å | moments at x = 0 and 1, in μB", "nearest_atoms": ["As1 | -0.43 0.60 -0.43 | 0.19 0.01 0.19 | 0.02 0.00", "N1 | 0.43 -0.60 0.43 | -0.06 -0.25 -0.06 | 0.16 0.00", "C1 | 1.33 -1.26 -0.47 | -0.01 -0.08 -0.01 | 0.01 0.00", "C2 | -0.47 -1.26 1.33 | -0.01 -0.08 -0.01 | 0.01 0.00", "C3 | -1.45 1.63 0.58 | 0.00 0.01 0.00 | 0.00 0.00", "C4 | 0.58 1.63 -1.45 | 0.00 0.01 0.00 | 0.00 0.00", "C5 | -1.47 -0.39 -1.47 | 0.07 0.05 0.07 | 0.00 0.00", "C6 | 1.48 0.81 1.48 | -0.14 0.05 -0.14 | 0.47 0.00", "C7 | 2.21 -0.27 -1.33 | -0.01 0.00 0.00 | 0.00 0.00", "C8 | 2.23 -0.24 2.23 | -0.07 0.02 -0.07 | 0.02 0.00"]}, "curves_in_HSE06": {"columns": "x | Q in u½Å | the cell's energy in eV above its own minimum, of As_C–N_C(+1) | of As_C–N_C(0). Brackets mark a point that the curve leaves out, as one charge's electrons are changing their state there or before it, and a dash one that wasn't obtained.", "points": ["-1.16 | -3.25 | 2.605 | 3.696", "-0.87 | -2.42 | 1.409 | 2.640", "-0.58 | -1.63 | 0.615 | 1.874", "-0.31 | -0.85 | 0.161 | 1.309", "0.00 | 0.00 | 0.000 | 0.838", "0.25 | 0.70 | 0.096 | 0.526", "0.50 | 1.40 | 0.367 | 0.265", "0.75 | 2.09 | 0.790 | 0.075", "1.00 | 2.79 | 1.356 | 0.000", "1.35 | 3.77 | (2.378) | 0.201", "1.59 | 4.45 | (3.198) | 0.637", "1.84 | 5.14 | (4.106) | 1.439", "2.08 | 5.81 | – | 2.647"]}, "host_crystal": {"primitive_cell_Å": ["0.0000 1.7799 -1.7799", "-1.7799 -1.7799 0.0000", "0.0000 1.7799 1.7799"], "supercell_matrix": [[-3, 0, 3], [-3, 0, -3], [-3, -6, -3]], "nearest_image_Å": 10.7, "means_over_directions_in_r²SCAN": {"optical_permittivity": 5.78, "static_permittivity": 5.78}, "masses_of_one_band_and_valley_in_HSE06": {"electron": {"density_of_states": 0.48, "harmonic_mean": 0.37}, "hole": {"density_of_states": 0.61, "harmonic_mean": 0.33}}}, "notes_on_the_results": {"notes_with_values_in_HSE06_unless_they_name_another_method": ["In HSE06, DD-r²SCAN, HISS and r²SCAN the level stops moving along the line before it reaches the conduction band. An excited state, which an extended curve may follow, or other motions could still take it there, so this doesn't show that electrons are captured slowly.", "In HSE06, DD-r²SCAN and r²SCAN the range of the hole's barrier includes an extension from a point at which two orbitals seem to mix, which tends to be too high."]}, "run_times": ["HSE06 relaxation and search for lower electronic states in our DFT code, 3 runs (216 atoms): 29 to 35 s each on one H100.", "HSE06 in our DFT code: both charges' relaxations, the points of both curves, and the searches for lower electronic states (216 atoms): 254 s on one H100.", "HSE06 relaxation of the perfect supercell, and band edges in the primitive cell, in our DFT code (216 atoms): 11 s on one H200.", "HSE06 electron–phonon couplings with the band edges in our DFT code (216 atoms): 146 s on one H100.", "DD-r²SCAN in our DFT code: both charges' relaxations, the points of both curves, and the searches for lower electronic states (216 atoms): 308 s on one H100.", "DD-r²SCAN relaxation of the perfect supercell, and band edges in the primitive cell, in our DFT code (216 atoms): 16 s on one H200.", "HISS in our DFT code: both charges' relaxations, the points of both curves, and the searches for lower electronic states (216 atoms): 303 s on one H100.", "HISS relaxation of the perfect supercell, and band edges in the primitive cell, in our DFT code (216 atoms): 32 s on one H200.", "r²SCAN in our DFT code: both charges' relaxations, the points of both curves, and the searches for lower electronic states (216 atoms): 2,235 s on 32 vCPUs (Intel Xeon 6975P-C).", "r²SCAN relaxation of the perfect supercell, and band edges in the primitive cell, in our DFT code (216 atoms): 22 s on 32 vCPUs (AMD EPYC)."]}